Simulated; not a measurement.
{"formula": "RaIn2Po4", "space_group": "I422", "property": "effective masses", "method": {"name": "r²SCAN+rVV10 without spin–orbit coupling or phonons, as the bare bands' conductivity masses, averaged over each edge's carriers at 300 K", "program": "The DFT code and BoltzTraP2 26.3.1", "known_error": "In our tests on two lead chalcogenides, of whose gaps spin–orbit coupling takes much, masses without it were about four times the measured ones or more."}, "notes": ["A carrier's mass is the harmonic mean over directions.", "The distance to the next band is the least at one k-point, among the states within 0.1 eV of the edge.", "Coordinates of k are in the reciprocal axes of the conventional cell.", "The remaining notes are on the crystal's structure and ground state.", "Nearly all the compounds of Po and Ra from which the hull is built are copies of like elements' compounds, so a missing competing phase is likelier than usual.", "Without spin–orbit coupling, the gap in r²SCAN+rVV10 of a compound of Pb, Bi or Po can be far wider than the real one, as it is in PbTe and Bi₂Te₃.", "With spin–orbit coupling a gap in r²SCAN+rVV10 is usually too narrow, so it needn't be nearer the real one than the gap without."], "caution": "Some of these results are doubtful; see the notes after them.", "structure": {"cell": {"a": 8.917, "c": 7.254}, "sites": [["Ra", "2a", 0, 0, 0], ["In", "4c", 0, 0.5, 0], ["Po", "8j", 0.3193, 0.8193, 0.25]], "relaxed_in": "r²SCAN+rVV10", "starting_structure": "a guess, made by putting other elements into another crystal's structure, with its cell estimated from like compounds, by learned potentials and a fit to DFT's volumes"}, "values": {"electron_mass_mₑ": 0.21, "electron_masses_by_direction_mₑ": {"in the ab plane": 0.21, "along c": 0.22}, "electron_density_of_states_mass_mₑ": 0.2, "effective_density_of_conduction_states_at_300_K_per_cm3": 2.3e+18, "conduction_bottom_at": "zone-boundary point k = (1, 0, 0)", "distance_to_the_next_conduction_band_eV": 1.86, "hole_mass_mₑ": 0.29, "hole_masses_by_direction_mₑ": {"in the ab plane": 1.2, "along c": 0.11}, "hole_density_of_states_mass_mₑ": 0.52, "effective_density_of_valence_states_at_300_K_per_cm3": 9.5e+18, "valence_top_at": "Γ", "distance_to_the_next_valence_band_eV": 0.2}, "ground_state": {"method": "r²SCAN+rVV10", "program": "dft", "energy_above_hull_meV_per_atom": 9, "magnetic_order": "none"}, "notes_on_the_results": {"notes": ["Spin–orbit coupling, which is left out, takes much of HSE06's gap, so the real masses may be far from these, and even several times lighter.", "The remaining notes are on the crystal's structure and ground state.", "The crystal lies 9 meV per atom above another structure of this formula, one built by analogy with a form of BaAl₂Te₄, in space group P4/nbm."]}, "run_times": {"this_property": ["r²SCAN+rVV10 single point with band energies (7 atoms, 96 k-points, bands at 27 k-points): 31 s on 4 vCPUs (AMD EPYC).", "r²SCAN+rVV10 single point with band energies, 5 runs (7 atoms, 96 k-points): from 42 s (bands at 137 k-points) to 89 s (bands at 320 k-points) on 16 vCPUs (Intel Xeon), summing to 4.9 min.", "BoltzTraP2, band interpolation and Boltzmann transport (7 atoms, 4 bands, 435 irreducible k-points): 11 s on 4 vCPUs (AMD EPYC).", "Together these used 81 vCPU-minutes."]}}